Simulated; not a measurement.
{"formula": "CaMgB14", "space_group": "Imma", "property": "point defect", "of": {"defect": "C on B's site", "site": ["B", "8h", 0, 0.1374, 0.3763]}, "method": {"name": "r²SCAN supercell at one k-point, searched from several starting structures in PBEsol, corrected for its size, and set against HSE06's band edges", "program": "VASP 6.6.1, with our DFT code for the band edges and the permittivity, and pydefect 0.10.1 for the correction"}, "notes": ["Only the nearest neighbours are listed, so longer bonds may be left out.", "The remaining notes are on the crystal's structure and ground state.", "The gap in r²SCAN is typically 20 to 30% too narrow, by our tests."], "caution": "Some of these results are doubtful; see the notes after them.", "values": {"host_band_gap_eV": 1.77, "stable_charges": [1, 0], "transition_levels": [{"charges": "+1/0", "above_valence_band_eV": 1.74, "below_conduction_band_eV": 0.03, "kind": "shallow donor"}], "formation_energy_with_fermi_level_at_valence_band_top_eV": {"+1": 0.44, "0": 2.18}, "formation_energy_with_fermi_level_in_mid_gap_eV": 1.32, "growth_for_these_energies": {"favours_the_defect": "most", "chemical_potentials_from_elements_at_0_K_eV": {"C": -1.56, "B": -0.01}, "in_equilibrium_with": ["the phases into which the crystal would decompose, in its place", "solid Mg₂B₂₅ (structure by analogy)", "solid Mg₂B₂₄C from the Materials Project"]}}, "structure": {"cell": {"a": 5.929, "b": 10.632, "c": 8.256}, "sites": [["Ca", "4e", 0, 0.25, 0.6395], ["Mg", "4c", 0.25, 0.25, 0.25], ["B", "8h", 0, 0.0829, 0.1716], ["B", "8h", 0, 0.1374, 0.3763], ["B", "8h", 0, 0.1654, 0.973], ["B", "16j", 0.158, 0.0599, 0.8392], ["B", "16j", 0.2482, 0.0772, 0.0455]], "relaxed_in": "r²SCAN", "starting_structure": "a calculated one from the Alexandria database"}, "ground_state": {"method": "r²SCAN", "program": "our DFT code", "energy_above_hull_meV_per_atom": 22, "magnetic_order": "none"}, "notes_on_the_results": {"notes": ["Charges from +1 to −1 were calculated, in a supercell of 128 atoms whose images lie 10.2 Å apart. There, at one mean-value k-point, away from Γ, VASP relaxed twelve defect structures with PBEsol, and then, with r²SCAN, the best at each charge that the defect held. A relaxation stops, often at its first step in the second functional, once it is predicted to gain under 4 meV more in the first or 8 meV in the second, and that gain is counted. One that runs out of steps may have up to 50 meV left. The size correction (after Kumagai and Oba) uses a static permittivity of 11.5 to 12.6 by axis. Of three sites it is on the one that is lowest at a charge of +1, by 1.32 and 1.81 eV in PBEsol. Its other charges were started only there, and on another site its levels may differ. Of the five sites that B has, only three were calculated.", "Aligned by the mean electrostatic potential, HSE06's valence-band top lies 0.38 eV below r²SCAN's, and its conduction-band bottom 0.10 eV above r²SCAN's, whose gap is 1.29 eV with the supercell's settings. Unless it is said below, a deep level stays put while those edges move, so its depth changes by that edge's shift.", "The level (+1/0) is shallow: no deeper state of its electron was found by a search that began in PBEsol, and a hydrogen-like model with a calculated band mass of 0.34 free-electron masses binds it by roughly 0.032 eV.", "At a charge of +1, it has 3 B at 1.68 Å, where B had 3 B at 1.75 to 1.79 Å.", "These energies put the crystal 22 meV per atom above its competing phases of other formulas, which is within the functional's error, so it is taken as level with them, which narrows the chemical potentials' range or fixes them.", "At a charge of −1 the extra electrons spread widely from each of the search's usual starting structures that settled in PBEsol, whose conduction band lies too low. So four distorted starting structures were relaxed again at a k-point where that band lies 0.81 eV higher. None gave a settled structure with those electrons localised in the gap. A DX centre isn't ruled out."], "on_the_method": {"known_error": "Twenty donors' levels were 0.15 eV from measured ones on average, but the seven deeper than 0.1 eV were 0.4 off and the worst 1.4; formation energies were 0.5 eV off for Schottky and Frenkel pairs, nearly all in halides, and a like calculation of neutral oxygen vacancies was 0.8 eV off."}}, "run_times": {"this_property": ["Our DFT code, r²SCAN single point (32 atoms, 45 k-points): 6 s on 4 vCPUs (AMD EPYC).", "Our DFT code, HSE06 single point with band energies (32 atoms, 75 k-points, bands at 5 k-points): 2.4 min on 16 vCPUs (AMD EPYC).", "Our DFT code, r²SCAN single point with band energies (32 atoms, 75 k-points, bands at 4 k-points): 9 s on 4 vCPUs (AMD EPYC).", "Our DFT code, r²SCAN DFPT Γ-point phonons, permittivity and Born charges with their ground state (32 atoms, 72 k-points, further k-points of its own for the field's response): 73 s on 16 vCPUs (AMD EPYC).", "pydefect, finite-size charge corrections, 11 runs: 3 s each on 4 vCPUs (AMD EPYC), summing to 33 s.", "Its runs, timed or not, include those on the perfect crystal, and any on an element, but not those behind its hull of competing phases."]}}